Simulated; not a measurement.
{"formula": "Pr2Ni5B4", "space_group": "C2/m", "property": "surface energy and work function", "of": {"face": "(2 0 -1)", "termination": "B, with Pr at 0.66 Å beneath it as cut"}, "method": {"name": "r²SCAN on a slab", "program": "our DFT code", "known_error": "In our r²SCAN tests, work functions were 0.2 eV too low on average and up to 0.7 (37 faces of 16 crystals), and five elements' mean surface energies within 21% of measurement; compounds' are untested."}, "notes": ["The slab has no spin, so any moment that Ni would take up at the face is left out.", "The surface stress is rough: in our test on one face of a metal, it went from 0.8 to 1.9 N/m with the mesh and the thickness.", "The slab is bare and stoichiometric. A learned potential (PET-OMat) chose its cut and starting positions, from which r²SCAN relaxed it. A reconstruction may have been missed, and no other thickness was tried.", "The remaining notes are on the crystal's structure and ground state.", "Pr is calculated as trivalent, with its 4f electrons held in the core, so their moment and levels are left out. Its PAW file is pslibrary's, regenerated with an added f projector that was set by agreement with VASP."], "structure": {"cell": {"a": 9.751, "b": 5.1, "c": 6.774, "beta": 125.49}, "sites": [["Pr", "4i", 0.2743, 0, 0.8518], ["Ni", "2a", 0, 0, 0], ["Ni", "8j", 0.0763, 0.253, 0.3734], ["B", "4i", 0.2207, 0, 0.3403], ["B", "4i", 0.4017, 0, 0.3619]], "relaxed_in": "r²SCAN", "starting_structure": "a calculated one from the Materials Project", "slab": {"atoms": 33, "thickness_A": 14.4, "surface_cell": {"a": 5.1, "b": 6.15, "gamma": 114.5}}}, "values": {"surface_energy_J_per_m2": 1.88, "work_function_eV": 3.6, "tensile_surface_stress_averaged_over_directions_N_per_m": 2.3, "outer_atoms_move_out_from_slab_middle_A": {"B": -0.13}}, "ground_state": {"method": "r²SCAN", "program": "our DFT code", "energy_above_hull_meV_per_atom": 0, "magnetic_order_without_4f_moments": "none"}, "notes_on_the_results": {"notes": ["The cut breaks 21.0 Pr–Ni (3.10 to 3.36 Å), 14.0 Ni–B (2.08 Å), 7.0 Pr–B (2.92 Å), 7.0 Pr–Pr (3.44 Å) and 3.5 B–B (1.74 Å) bonds per nm², for the two new faces together."]}, "run_times": {"this_property": ["The learned potential PET-OMat, first guess at the structure, which DFT may not use (11 atoms): 10 s on 4 vCPUs (AMD EPYC).", "The learned potential PET-OMat, screening and relaxations of candidate slabs, 3 runs (at most 112 atoms): from 64 s (1 face) to 6.0 min (13 faces) on 16 vCPUs (AMD EPYC), summing to 8.1 min.", "Our DFT code, r²SCAN relaxation in a fixed cell, 4 runs (cell with vacuum): from 34 s (22 atoms, 64 k-points, 4 steps) to 69 s (44 atoms, 28 k-points, 5 steps) on 16 vCPUs (AMD EPYC), summing to 3.5 min.", "Our DFT code, r²SCAN single point, 8 runs: from 31 s (11 atoms, 1,440 k-points) to 77 s (22 atoms, 720 k-points) on 16 vCPUs (AMD EPYC), summing to 6.5 min.", "Together these used 4.9 vCPU-hours.", "These runs were for 4 cuts of its faces together."]}}